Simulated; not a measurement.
{"formula": "PbAcTaO6", "space_group": "P-31c", "property": "refractive index and optical absorption", "method": {"name": "r²SCAN by independent particles, moved to HSE06's gap, without excitons, local fields, phonons or spin–orbit coupling", "program": "dft", "known_error": "In our tests on 54 crystals with direct gaps over 1.2 eV, it missed the refractive index measured below the gap by 3% on average, while Abbe numbers were about a quarter too high, and absorption near the edge was often only half the measured."}, "notes": ["If p, d or f levels of Pb form a band edge, spin–orbit coupling mixes them, which can brighten a weak or forbidden transition, though not one that parity forbids, and can shrink the spread between polarisations.", "The onsets share the error of HSE06's gap. In our tests on 25 oxides of early transition metals to which it gave 2 to 4 eV, HSE06 missed the measured gap, mostly an edge of absorption, by 0.4 eV on average, and was usually too wide.", "The remaining notes are on the crystal's structure and ground state.", "The gap in r²SCAN is typically 20 to 30% too narrow, by our tests."], "structure": {"cell": {"a": 5.525, "c": 10.609}, "sites": [["Pb", "2c", "1/3", "2/3", 0.25], ["Ac", "2b", 0, 0, 0], ["Ta", "2d", "2/3", "1/3", 0.25], ["O", "12i", 0.0233, 0.3842, 0.6426]], "relaxed_in": "r²SCAN", "starting_structure": "a calculated one from the Alexandria database"}, "values": {"refractive_index_at_long_wavelengths": 2.07, "electronic_permittivity": 4.28, "refractive_index_at_589_nm": 2.14, "refractive_index_at_589_nm_by_polarisation": {"across c": 2.19, "along c": 2.02}, "birefringence_at_long_wavelengths": 0.141, "birefringence_at_589_nm": 0.169, "abbe_number": 20, "onset_of_direct_absorption_at_1_per_μm_eV": 3.69, "onset_above_band_gap_eV": 0.18, "onset_of_direct_absorption_at_10_per_μm_eV": 4.25, "direct_absorption_at_589_nm_per_μm": 0, "efficiency_of_an_ideal_solar_cell_0.5_μm_thick_by_direct_absorption_percent": 0.7}, "ground_state": {"method": "r²SCAN", "program": "dft", "energy_above_hull_meV_per_atom": 71, "magnetic_order": "none"}, "notes_on_the_results": {"notes": ["Every transition is moved up by 0.92 eV, which makes the least direct gap 3.51 eV, as in HSE06. That is also its band gap.", "The transition across r²SCAN's least direct gap, at Γ, is weak: its Kane energy 2|p|²/m is 0.27 eV, as a mean over polarisations (0.41 across c and 0.00 along c). That is summed over the 2 transitions within about 0.03 eV of the lowest. The first transition at that point whose mean Kane energy is 1 eV or more lies 0.69 eV higher.", "Some polarisation reaches 1 per μm at 3.64 eV, and at 3.85 eV all of them do, a spread of 0.21 eV. By axis, it is first reached at 3.64 eV across c and 3.85 eV along c.", "Up to 11 eV, the mean ε₂, smoothed by 0.1 eV, has 5 peaks, of which the lowest in energy and the most prominent are 4.5 at 4.8 eV, 4.5 at 6.8 eV, 4.3 at 8.0 eV and 4.2 at 9.9 eV."]}, "run_times": {"this_property": ["HSE06 single point with band energies (18 atoms, 48 k-points, bands at 4 k-points): 36 s on 32 vCPUs (Intel Xeon).", "r²SCAN single point with independent-particle optics, 2 runs (18 atoms, 75 k-points): 31 s (1 k-point for the optics, 64 empty bands) and 17 min (93 empty bands, k·p interpolation between the k-points) on 4 vCPUs (Intel Xeon).", "Together these used 88 vCPU-minutes."]}}